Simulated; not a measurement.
{"formula": "Pu3Sb", "space_group": "Pm-3m", "property": "optical response and colour of a metal", "method": {"name": "r²SCAN+rVV10", "program": "dft", "known_error": "In our tests on 21 metals, its reflectance near 633 nm missed the measured one by 4 percentage points in the median, but by 19 to 28 in copper, TiN and AuAl₂, and in an earlier test by 38 in VN."}, "notes": ["The spectrum is that of independent particles, without local fields or spin–orbit coupling. The free electrons' damping isn't calculated, but taken as 0.1 eV. The transitions between bands are smeared by 0.1 eV, and their lifetimes, which would smooth peaks and dips, are left out.", "A reflectance is a flat surface's at normal incidence, and the colour is that of its mirror reflection in daylight. They and ε are means over polarisations. The film is free-standing and has that mean ε, and the sunlight is AM1.5G. The sphere is far smaller than the wavelength, and a value for a range is a mean over photon energy.", "These are the figures of the magnetic order that is given, and can change much with that order. The plasma energy and colour can be far off if the moments are false. Correlation, which makes the electrons of a narrow f band heavier, is left out, so the real plasma energies are probably lower. r²SCAN+rVV10 misplaces the f levels of Pu, so the transitions from or to them are unreliable.", "The lowest plasmon is taken as the first energy at which ε₁ rises through zero with an ε₂ under 2, or under 5 if that zero is sharp. The strongest peak of energy loss can lie far higher. Over 8 eV ε₁ often grazes zero, so the plasmon can be many eV wide, and another zero could have counted. Its energy hasn't been tested against measurement.", "The remaining notes are on the crystal's structure and ground state.", "A partly filled 5f shell has several states in r²SCAN, and a calculation can end in one that is up to 0.1 eV per atom above the lowest, with another gap and another ranking of the magnetic orders. In our tests, r²SCAN's volumes for metals with moments on plutonium ran from 6% too small to 10% too large.", "The ground state's moments on plutonium are the spins alone, without the orbital moments that spin–orbit coupling brings. The real moments on plutonium, and their order, may be quite different, and in many such metals they vanish.", "DFT can miss strong correlation in the 5f bands of plutonium, so the real states at the Fermi level may be quite different.", "r²SCAN+rVV10 can give a metal moments that are too large, or that the real one lacks, and can choose the wrong order."], "caution": "The crystal's structure or ground state is in some doubt; see the notes after the results.", "structure": {"cell": {"a": 4.73}, "sites": [["Pu", "3c", 0, 0.5, 0.5], ["Sb", "1a", 0, 0, 0]], "relaxed_in": "r²SCAN+rVV10", "starting_structure": "a calculated one from the Alexandria database"}, "values": {"unscreened_plasma_energy_of_free_electrons_eV": 3.18, "lowest_plasmon_eV": 12.37, "interband_onset_eV": null, "reflectance_percent": {"450 nm": 48, "550 nm": 53, "633 nm": 56, "650 nm": 58}, "permittivity_at_633_nm": {"ε1": -2.0, "ε2": 21}, "interband_ε2": {"0.5 eV": 39, "0.75 eV": 39, "1 eV": 25, "1.25 eV": 31, "1.5 eV": 28, "2 eV": 20, "3 eV": 13, "5 eV": 8.4}, "plasmonic_quality_−ε1/ε2_at_633_nm": 0.09, "colour_CIELAB": {"L*": 78, "a*": 0, "b*": 5, "C*": 5}, "sunlight_absorbed_by_an_opaque_piece_percent": 45, "daylight_through_a_10_nm_film_percent": 24, "absorption_of_a_small_sphere_in_water_um2_per_um3": {"400 to 700 nm": 15, "700 to 1350 nm": 4.4}, "mean_interband_ε2_from_800_to_2500_nm": 32}, "ground_state": {"method": "r²SCAN+rVV10", "program": "dft", "energy_above_hull_meV_per_atom": 0, "magnetic_order": "ferromagnetic"}, "notes_on_the_results": {"notes": ["The mean ε₁ first rises through zero at 0.54 eV, but with an ε₂ of 45 that is too damped to count as a plasmon. The lowest zero that is sharp, or has little loss, is the plasmon at 12.37 eV.", "The mean ε₂ of the transitions between bands is already over 1 at 0.3 eV, the lowest energy that is looked at, so no onset is given. A clear window, in which it stays under 1 just above the plasmon, is looked for only where the plasmon lies under 5 eV.", "The absorption of a small sphere of it in water has no strong, clear peak between 0.5 and 5 eV, but rises to 58 μm² per μm³ by 5 eV. The sphere's plasmon needs ε₁ near −3.5 and a small ε₂.", "The remaining notes are on the crystal's structure and ground state.", "Spin–orbit coupling takes the ground state's density of states at the Fermi level from 3.00 to 1.58 per eV per atom. So large a change may come from a sharp peak, and is then unreliable."]}, "run_times": {"this_property": ["r²SCAN+rVV10 single point with independent-particle optics (4 atoms, 2,048 k-points, 66 empty bands, k·p interpolation between the k-points, spin-polarised): 10 min on 4 vCPUs (Intel Xeon)."]}}